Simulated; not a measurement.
{"formula": "Ca6AlCr3Si6O24", "space_group": "C2/c", "property": "refractive index and optical absorption", "method": {"name": "r²SCAN+U by independent particles, moved to HSE06's gap, without excitons, local fields, phonons or spin–orbit coupling", "program": "dft", "known_error": "We have no test on magnets, and in our tests on 54 other crystals with direct gaps over 1.2 eV, it missed the refractive index measured below the gap by 3% on average."}, "notes": ["In a magnet one shift for all transitions is crude, and those within an ion's own shell, which colour many such crystals, are missing.", "The onsets share the error of HSE06's gap. In our tests on 44 magnetic insulators of 3d metals, HSE06 missed the measured gap, mostly an edge of absorption, by 0.7 eV on average, and was usually too wide.", "Coordinates of k are in the reciprocal axes of the conventional cell.", "The remaining notes are on the crystal's structure and ground state.", "In our tests on oxides, the gap in r²SCAN with a U missed measured ones by 0.5 eV on average, and was about as often too wide as too narrow.", "r²SCAN+U can choose the wrong magnetic order, or give one to a crystal that really has none."], "structure": {"cell": {"a": 16.889, "b": 11.967, "c": 11.966, "beta": 134.87}, "sites": [["Ca", "4e", 0, 0.1235, 0.25], ["Ca", "4e", 0, 0.624, 0.25], ["Ca", "8f", 0.1237, 0.25, 0.624], ["Ca", "8f", 0.2498, 0.0006, 0.1261], ["Al", "4c", 0.25, 0.25, 0], ["Cr", "4a", 0, 0, 0], ["Cr", "4b", 0, 0.5, 0], ["Cr", "4d", 0.25, 0.25, 0.5], ["Si", "4e", 0, 0.3742, 0.25], ["Si", "4e", 0, 0.8719, 0.25], ["Si", "8f", 0.127, 0.2498, 0.1248], ["Si", "8f", 0.2504, 0.4974, 0.1234], ["O", "8f", 0.0401, 0.3454, 0.991], ["O", "8f", 0.0412, 0.1543, 0.0881], ["O", "8f", 0.0472, 0.0414, 0.8928], ["O", "8f", 0.0489, 0.4603, 0.2033], ["O", "8f", 0.0952, 0.2884, 0.3936], ["O", "8f", 0.0987, 0.2134, 0.8043], ["O", "8f", 0.1542, 0.0492, 0.6943], ["O", "8f", 0.1547, 0.4533, 0.6135], ["O", "8f", 0.2023, 0.0942, 0.4147], ["O", "8f", 0.2052, 0.4001, 0.9924], ["O", "8f", 0.2116, 0.2972, 0.3062], ["O", "8f", 0.2135, 0.2046, 0.1139]], "relaxed_in": "r²SCAN+U (U = 1 eV on Cr)", "starting_structure": "a calculated one from the Materials Project"}, "values": {"refractive_index_at_long_wavelengths": 1.78, "electronic_permittivity": 3.16, "refractive_index_at_589_nm": 1.8, "birefringence_at_long_wavelengths": 0.006, "birefringence_at_589_nm": 0.007, "abbe_number": 57, "onset_of_direct_absorption_at_1_per_μm_eV": 5.45, "onset_above_band_gap_eV": 0.11, "onset_of_direct_absorption_at_10_per_μm_eV": 6.52, "direct_absorption_at_589_nm_per_μm": 0, "efficiency_of_an_ideal_solar_cell_0.5_μm_thick_by_direct_absorption_percent": 0.0}, "ground_state": {"method": "r²SCAN+U", "program": "dft", "energy_above_hull_meV_per_atom": 1, "magnetic_order": "ferrimagnetic"}, "notes_on_the_results": {"notes": ["Every transition is moved up by 1.60 eV, which makes the least direct gap 5.35 eV, as in HSE06. That is also its band gap.", "The transition across r²SCAN+U's least direct gap, at the zone-boundary point k = (1, 0, 0), is forbidden or nearly so: its Kane energy 2|p|²/m is under 0.01 eV. The first transition at that point whose mean Kane energy is 1 eV or more lies 1.34 eV higher.", "The polarisations' onsets lie close together: their spread, from where one reaches 1 per μm to where all do, is 0.03 eV.", "Up to 12 eV, the mean ε₂, smoothed by 0.1 eV, has peaks of 0.35 at 5.6 eV and 2.2 at 8.3 eV."]}, "run_times": {"this_property": ["HSE06 single point with band energies (80 atoms, 4 k-points, bands at 4 k-points, spin-polarised): 84 s on 32 vCPUs (Intel Xeon).", "r²SCAN+U single point with independent-particle optics (80 atoms, 60 k-points, 567 bands, k·p interpolation between the k-points, spin-polarised): 6.4 min on 16 vCPUs (Intel Xeon).", "r²SCAN+U single point with independent-particle optics (80 atoms, 60 k-points, 1 k-point for the optics, 214 empty bands, spin-polarised): 4.8 min on 16 vCPUs (AMD EPYC).", "Together these used 3.7 vCPU-hours."]}}